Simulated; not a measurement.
{"formula": "MgPt4Ge2", "space_group": "P4_2/mnm", "property": "electric field gradients and quadrupole couplings", "method": {"name": "r²SCAN", "program": "dft", "known_error": "These runs use's own PAW data, which differ from the ground state's."}, "notes": ["The gradients are for atoms at rest. Vzz is the tensor's principal value of largest size. A coupling is the size of eQVzz/h, for the isotope's tabulated quadrupole moment Q (Stone, IAEA, INDC(NDS)-0833, 2021).", "Spin–orbit coupling is left out, which can move the gradients at and beside Pt. In our tests it moved some heavy elements' by next to nothing, and Bi's in Bi₂Se₃ by over half.", "We haven't compared a gradient at Pt with measurement, so the known error doesn't cover it."], "caution": "Some of these results are doubtful; see the notes after them.", "structure": {"cell": {"a": 7.923, "c": 3.756}, "sites": [["Mg", "2a", 0, 0, 0], ["Pt", "8i", 0.1885, 0.5594, 0], ["Ge", "4f", 0.2592, 0.2592, 0]], "relaxed_in": "r²SCAN", "starting_structure": "a guess, made by putting other elements into a known structure and scaling its cell"}, "values": {"sites": {"Mg": {"Vzz_1e21_V_per_m2": 1.19, "asymmetry": 0.7, "isotope": "25Mg", "quadrupole_coupling_size_MHz": 5.73, "highest_NQR_line_MHz": 1.59}, "Pt": {"Vzz_1e21_V_per_m2": -10.4, "asymmetry": 0.15, "Vzz_axis": "at right angles to c"}, "Ge": {"Vzz_1e21_V_per_m2": 7.14, "asymmetry": 0.62, "isotope": "73Ge", "quadrupole_coupling_size_MHz": 33.9, "highest_NQR_line_MHz": 5.47}}}, "ground_state": {"method": "r²SCAN", "program": "dft", "energy_above_hull_meV_per_atom": 169, "magnetic_order": "none"}, "notes_on_the_results": {"notes": ["Among the atoms of Pt, Vzz lies along 4 different directions.", "By Löwdin's projections in the DFT code, Pt's d orbitals hold 9.09 electrons, and dxy + dx²−y² − (dxz + dyz)/2 − dz² is 0.00, with z along the axis of Vzz. These counts move charge from anions to cations, so they compare only between sites with like neighbours, and to about 0.03 electron. A positive imbalance makes Vzz more positive, but uneven p orbitals, which aren't counted, often outweigh it.", "The gradient at Pt is what is left of large parts that cancel.", "At Mg and Ge, a coarser mesh of k-points may change the gradient by up to a quarter, or by 0.04 × 10²¹ V/m² where it is small."]}, "run_times": {"this_property": ["r²SCAN single point with electric field gradients (14 atoms, 792 k-points): 70 s on 4 vCPUs (Intel Xeon).", "r²SCAN single point with electric field gradients on a coarser k-mesh as a check (14 atoms, 400 k-points): 23 s on 4 vCPUs (Intel Xeon).", "r²SCAN single point (14 atoms, 400 k-points): 76 s on 4 vCPUs (Intel Xeon).", "Together these used 11 vCPU-minutes."]}}